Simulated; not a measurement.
{"series": "A free film of non-polar orthorhombic (Pbcn) ZrO2 with (100) faces, 6 layers of cations thick, bare", "what_changes": "the strain", "about": "These values are gathered from the members' own records, and the series may have further members that aren't given here. A pair of members is compared in the methods that have both. The methods disagree on it if two put it in opposite orders, each by more than any stated margin, and it's otherwise too close to tell if one is within that margin. Signs are counted likewise. A percentage is null where the mean size is within the margin. Agreement between methods doesn't show that they're right.", "quantities": [{"quantity": "the mean surface energy of its two faces, in J/m²", "methods_and_checks": ["Single points, in VASP unless another code is named, on r²SCAN+rVV10 structures that the learned potential PET-MAD searched, at 0 K with static nuclei. One-shot HSE06 is HSE06's energy and levels on r²SCAN+rVV10's orbitals, without self-consistency. r²SCAN+rVV10's bare surface energies, as means over Wulff shapes, against 17 measured on oxides, nearly all by calorimetry on powders: 28% off on average (our mark is 25%), and 7 are too large in size; the changes between them are 79% off (mark 50%), and 37 of 49 go the right way. This missed our marks. The measurements disagree too: monoclinic ZrO2 has 3.45 J/m² by its heat of solution (Radha et al., 2009), and 1.93 by that of adsorbing water (Drazin and Castro, 2015). r²SCAN+rVV10's shifts of the outer atoms, against 18 from diffraction on TiO2, Al2O3, MgO and ZnO: 64% off on average (our mark is 40%), and 12 are too large in size; 16 of 18 have the right sign. This missed our marks. A search with twice the effort, from another seed, found a lower form, by over 0.02 J/m², in 0 of 40 bare films that keep their phase. The largest gain was 0.00 J/m², or 0% of their mean surface energy. The records give the forms so found, but a film with no such start may have missed as much."], "members": [{"member": "at -1.5% biaxial strain", "note": "It has left its phase, as it was cut. ZrO2's free Pbcn crystal isn't quite a minimum in r²SCAN+rVV10. "}, {"member": "at its crystal's own lattice", "note": "A film that we count as having left this phase is 0.59 J/m² lower in r²SCAN+rVV10. ZrO2's free Pbcn crystal isn't quite a minimum in r²SCAN+rVV10. Any faces with which it leaves its phase are passed over, so its faces needn't be those that it has at other thicknesses.", "r²SCAN+rVV10": 2.263, "r²SCAN": 2.05, "PBEsol": 1.889, "LDA": 2.134, "one-shot HSE06": 2.014, "HSE06": 2.002}, {"member": "at +1.5% biaxial strain", "note": "A film that we count as having left this phase is 0.41 J/m² lower in r²SCAN+rVV10. ZrO2's free Pbcn crystal isn't quite a minimum in r²SCAN+rVV10. Any faces with which it leaves its phase are passed over, so its faces needn't be those that it has at other thicknesses.", "r²SCAN+rVV10": 2.124, "r²SCAN": 1.909, "PBEsol": 1.738, "LDA": 1.939, "one-shot HSE06": 1.776, "HSE06": 1.772}, {"member": "at +3% biaxial strain", "note": "A film that we count as having left this phase is 0.30 J/m² lower in r²SCAN+rVV10. ZrO2's free Pbcn crystal isn't quite a minimum in r²SCAN+rVV10. Any faces with which it leaves its phase are passed over, so its faces needn't be those that it has at other thicknesses.", "r²SCAN+rVV10": 1.993, "r²SCAN": 1.781, "PBEsol": 1.611, "LDA": 1.806, "one-shot HSE06": 1.641, "HSE06": 1.638}, {"member": "with its lattice free", "note": "It has left its phase, as it was cut, and its middle fits the monoclinic (P2₁/c) crystal. ZrO2's free Pbcn crystal isn't quite a minimum in r²SCAN+rVV10. "}], "agreement": {"margin": 0.02, "all methods": {"on_each_member's_sign": {"agree": 3, "disagree": 0}, "on_each_pair's_order": {"agree": 3, "disagree": 0}}, "r²SCAN against r²SCAN+rVV10": {"on_each_member's_sign": {"agree": 3, "disagree": 0}, "on_each_pair's_order": {"agree": 3, "disagree": 0}, "mean_difference": -0.213, "mean_absolute_difference_as_percent_of_the_mean_size": 10.0, "mean_absolute_difference_in_changes_between_members_as_percent_of_their_mean_size": 1.1}, "PBEsol against r²SCAN+rVV10": {"on_each_member's_sign": {"agree": 3, "disagree": 0}, "on_each_pair's_order": {"agree": 3, "disagree": 0}, "mean_difference": -0.381, "mean_absolute_difference_as_percent_of_the_mean_size": 17.9, "mean_absolute_difference_in_changes_between_members_as_percent_of_their_mean_size": 4.4}, "LDA against r²SCAN+rVV10": {"on_each_member's_sign": {"agree": 3, "disagree": 0}, "on_each_pair's_order": {"agree": 3, "disagree": 0}, "mean_difference": -0.167, "mean_absolute_difference_as_percent_of_the_mean_size": 7.9, "mean_absolute_difference_in_changes_between_members_as_percent_of_their_mean_size": 21.5}, "one-shot HSE06 against r²SCAN+rVV10": {"on_each_member's_sign": {"agree": 3, "disagree": 0}, "on_each_pair's_order": {"agree": 3, "disagree": 0}, "mean_difference": -0.316, "mean_absolute_difference_as_percent_of_the_mean_size": 14.9, "mean_absolute_difference_in_changes_between_members_as_percent_of_their_mean_size": 38.1}, "HSE06 against r²SCAN+rVV10": {"on_each_member's_sign": {"agree": 3, "disagree": 0}, "on_each_pair's_order": {"agree": 3, "disagree": 0}, "mean_difference": -0.323, "mean_absolute_difference_as_percent_of_the_mean_size": 15.2, "mean_absolute_difference_in_changes_between_members_as_percent_of_their_mean_size": 34.8}}}, {"quantity": "the film's energy over the compound's usual crystal, in meV per cation", "methods_and_checks": ["Single points, in VASP unless another code is named, on r²SCAN+rVV10 structures that the learned potential PET-MAD searched, at 0 K with static nuclei. One-shot HSE06 is HSE06's energy and levels on r²SCAN+rVV10's orbitals, without self-consistency. r²SCAN+rVV10's bare surface energies, as means over Wulff shapes, against 17 measured on oxides, nearly all by calorimetry on powders: 28% off on average (our mark is 25%), and 7 are too large in size; the changes between them are 79% off (mark 50%), and 37 of 49 go the right way. This missed our marks. The measurements disagree too: monoclinic ZrO2 has 3.45 J/m² by its heat of solution (Radha et al., 2009), and 1.93 by that of adsorbing water (Drazin and Castro, 2015). r²SCAN+rVV10's shifts of the outer atoms, against 18 from diffraction on TiO2, Al2O3, MgO and ZnO: 64% off on average (our mark is 40%), and 12 are too large in size; 16 of 18 have the right sign. This missed our marks. A search with twice the effort, from another seed, found a lower form, by over 0.02 J/m², in 0 of 40 bare films that keep their phase. The largest gain was 0.00 J/m², or 0% of their mean surface energy. The records give the forms so found, but a film with no such start may have missed as much."], "members": [{"member": "at -1.5% biaxial strain", "note": "It has left its phase, as it was cut. ZrO2's free Pbcn crystal isn't quite a minimum in r²SCAN+rVV10. ", "r²SCAN+rVV10": 602.3, "r²SCAN": 532.5, "PBEsol": 505.2, "LDA": 586.1, "one-shot HSE06": 507.5, "HSE06": 506.7}, {"member": "at its crystal's own lattice", "note": "A film that we count as having left this phase is 0.59 J/m² lower in r²SCAN+rVV10. ZrO2's free Pbcn crystal isn't quite a minimum in r²SCAN+rVV10. Any faces with which it leaves its phase are passed over, so its faces needn't be those that it has at other thicknesses.", "r²SCAN+rVV10": 827.7, "r²SCAN": 746.7, "PBEsol": 731.5, "LDA": 844.3, "one-shot HSE06": 718.2, "HSE06": 718.1}, {"member": "at +1.5% biaxial strain", "note": "A film that we count as having left this phase is 0.41 J/m² lower in r²SCAN+rVV10. ZrO2's free Pbcn crystal isn't quite a minimum in r²SCAN+rVV10. Any faces with which it leaves its phase are passed over, so its faces needn't be those that it has at other thicknesses.", "r²SCAN+rVV10": 807.8, "r²SCAN": 717.9, "PBEsol": 704.1, "LDA": 816.2, "one-shot HSE06": 654.7, "HSE06": 657.5}, {"member": "at +3% biaxial strain", "note": "A film that we count as having left this phase is 0.30 J/m² lower in r²SCAN+rVV10. ZrO2's free Pbcn crystal isn't quite a minimum in r²SCAN+rVV10. Any faces with which it leaves its phase are passed over, so its faces needn't be those that it has at other thicknesses.", "r²SCAN+rVV10": 799.3, "r²SCAN": 703.3, "PBEsol": 693.1, "LDA": 814.3, "one-shot HSE06": 636.7, "HSE06": 639.8}, {"member": "with its lattice free", "note": "It has left its phase, as it was cut, and its middle fits the monoclinic (P2₁/c) crystal. ZrO2's free Pbcn crystal isn't quite a minimum in r²SCAN+rVV10. ", "r²SCAN+rVV10": 560.7, "r²SCAN": 496.7, "PBEsol": 459.1, "LDA": 523.2, "one-shot HSE06": 465.2, "HSE06": 464.7}], "agreement": {"margin": 3.0, "all methods": {"on_each_member's_sign": {"agree": 5, "disagree": 0}, "on_each_pair's_order": {"agree": 9, "disagree": 0, "too_close_to_tell": 1}}, "r²SCAN against r²SCAN+rVV10": {"on_each_member's_sign": {"agree": 5, "disagree": 0}, "on_each_pair's_order": {"agree": 10, "disagree": 0}, "mean_difference": -80.1, "mean_absolute_difference_as_percent_of_the_mean_size": 11.1, "mean_absolute_difference_in_changes_between_members_as_percent_of_their_mean_size": 11.4}, "PBEsol against r²SCAN+rVV10": {"on_each_member's_sign": {"agree": 5, "disagree": 0}, "on_each_pair's_order": {"agree": 10, "disagree": 0}, "mean_difference": -101.0, "mean_absolute_difference_as_percent_of_the_mean_size": 14.0, "mean_absolute_difference_in_changes_between_members_as_percent_of_their_mean_size": 3.6}, "LDA against r²SCAN+rVV10": {"on_each_member's_sign": {"agree": 5, "disagree": 0}, "on_each_pair's_order": {"agree": 9, "disagree": 0, "too_close_to_tell": 1}, "mean_difference": -2.74, "mean_absolute_difference_as_percent_of_the_mean_size": 2.6, "mean_absolute_difference_in_changes_between_members_as_percent_of_their_mean_size": 18.9}, "one-shot HSE06 against r²SCAN+rVV10": {"on_each_member's_sign": {"agree": 5, "disagree": 0}, "on_each_pair's_order": {"agree": 10, "disagree": 0}, "mean_difference": -123.0, "mean_absolute_difference_as_percent_of_the_mean_size": 17.1, "mean_absolute_difference_in_changes_between_members_as_percent_of_their_mean_size": 26.1}, "HSE06 against r²SCAN+rVV10": {"on_each_member's_sign": {"agree": 5, "disagree": 0}, "on_each_pair's_order": {"agree": 10, "disagree": 0}, "mean_difference": -122.0, "mean_absolute_difference_as_percent_of_the_mean_size": 17.0, "mean_absolute_difference_in_changes_between_members_as_percent_of_their_mean_size": 24.6}}}, {"quantity": "the film's gap, in eV", "methods_and_checks": ["Single points, in VASP unless another code is named, on r²SCAN+rVV10 structures that the learned potential PET-MAD searched, at 0 K with static nuclei. One-shot HSE06 is HSE06's energy and levels on r²SCAN+rVV10's orbitals, without self-consistency. The crystals' ionisation energies in HSE06, one-shot or self-consistent, against 9 from photoemission on oxides and GaN: 7% off on average (our mark is 10%), and 3 are too large in size; the changes between them are 71% off (mark 50%), and 24 of 27 go the right way. This missed our marks. A search with twice the effort, from another seed, found a lower form, by over 0.02 J/m², in 0 of 40 bare films that keep their phase. The largest gain was 0.00 J/m², or 0% of their mean surface energy. The records give the forms so found, but a film with no such start may have missed as much. One-shot gaps are wider than self-consistent ones by 10% in TiO2, 32% in CeO2, and within 5% of them in our other compounds that had both."], "members": [{"member": "at -1.5% biaxial strain", "note": "It has left its phase, as it was cut. ZrO2's free Pbcn crystal isn't quite a minimum in r²SCAN+rVV10. ", "r²SCAN+rVV10": 3.96, "one-shot HSE06": 5.1, "HSE06": 5.0}, {"member": "at its crystal's own lattice", "note": "A film that we count as having left this phase is 0.59 J/m² lower in r²SCAN+rVV10. ZrO2's free Pbcn crystal isn't quite a minimum in r²SCAN+rVV10. Any faces with which it leaves its phase are passed over, so its faces needn't be those that it has at other thicknesses.", "r²SCAN+rVV10": 3.76, "one-shot HSE06": 4.95, "HSE06": 4.8}, {"member": "at +1.5% biaxial strain", "note": "A film that we count as having left this phase is 0.41 J/m² lower in r²SCAN+rVV10. ZrO2's free Pbcn crystal isn't quite a minimum in r²SCAN+rVV10. Any faces with which it leaves its phase are passed over, so its faces needn't be those that it has at other thicknesses.", "r²SCAN+rVV10": 4.65, "one-shot HSE06": 5.74, "HSE06": 5.66}, {"member": "at +3% biaxial strain", "note": "A film that we count as having left this phase is 0.30 J/m² lower in r²SCAN+rVV10. ZrO2's free Pbcn crystal isn't quite a minimum in r²SCAN+rVV10. Any faces with which it leaves its phase are passed over, so its faces needn't be those that it has at other thicknesses.", "r²SCAN+rVV10": 4.56, "one-shot HSE06": 5.77, "HSE06": 5.66}, {"member": "with its lattice free", "note": "It has left its phase, as it was cut, and its middle fits the monoclinic (P2₁/c) crystal. ZrO2's free Pbcn crystal isn't quite a minimum in r²SCAN+rVV10. ", "r²SCAN+rVV10": 3.96, "one-shot HSE06": 5.13, "HSE06": 5.01}], "agreement": {"margin": 0.05, "all methods": {"on_each_member's_sign": {"agree": 5, "disagree": 0}, "on_each_pair's_order": {"agree": 8, "disagree": 0, "too_close_to_tell": 2}}, "one-shot HSE06 against r²SCAN+rVV10": {"on_each_member's_sign": {"agree": 5, "disagree": 0}, "on_each_pair's_order": {"agree": 8, "disagree": 0, "too_close_to_tell": 2}, "mean_difference": 1.16, "mean_absolute_difference_as_percent_of_the_mean_size": 27.8, "mean_absolute_difference_in_changes_between_members_as_percent_of_their_mean_size": 12.2}, "HSE06 against r²SCAN+rVV10": {"on_each_member's_sign": {"agree": 5, "disagree": 0}, "on_each_pair's_order": {"agree": 8, "disagree": 0, "too_close_to_tell": 2}, "mean_difference": 1.05, "mean_absolute_difference_as_percent_of_the_mean_size": 25.1, "mean_absolute_difference_in_changes_between_members_as_percent_of_their_mean_size": 8.0}}}, {"quantity": "the crystal's ionisation energy through the film's faces, as their mean, in eV", "methods_and_checks": ["Single points, in VASP unless another code is named, on r²SCAN+rVV10 structures that the learned potential PET-MAD searched, at 0 K with static nuclei. One-shot HSE06 is HSE06's energy and levels on r²SCAN+rVV10's orbitals, without self-consistency. The crystals' ionisation energies in HSE06, one-shot or self-consistent, against 9 from photoemission on oxides and GaN: 7% off on average (our mark is 10%), and 3 are too large in size; the changes between them are 71% off (mark 50%), and 24 of 27 go the right way. This missed our marks. A search with twice the effort, from another seed, found a lower form, by over 0.02 J/m², in 0 of 40 bare films that keep their phase. The largest gain was 0.00 J/m², or 0% of their mean surface energy. The records give the forms so found, but a film with no such start may have missed as much. One-shot gaps are wider than self-consistent ones by 10% in TiO2, 32% in CeO2, and within 5% of them in our other compounds that had both."], "members": [{"member": "at -1.5% biaxial strain", "note": "It has left its phase, as it was cut. ZrO2's free Pbcn crystal isn't quite a minimum in r²SCAN+rVV10. "}, {"member": "at its crystal's own lattice", "note": "A film that we count as having left this phase is 0.59 J/m² lower in r²SCAN+rVV10. ZrO2's free Pbcn crystal isn't quite a minimum in r²SCAN+rVV10. Any faces with which it leaves its phase are passed over, so its faces needn't be those that it has at other thicknesses.", "r²SCAN+rVV10": 7.89, "one-shot HSE06": 8.65, "HSE06": 8.65}, {"member": "at +1.5% biaxial strain", "note": "A film that we count as having left this phase is 0.41 J/m² lower in r²SCAN+rVV10. ZrO2's free Pbcn crystal isn't quite a minimum in r²SCAN+rVV10. Any faces with which it leaves its phase are passed over, so its faces needn't be those that it has at other thicknesses.", "r²SCAN+rVV10": 7.79, "one-shot HSE06": 8.55, "HSE06": 8.55}, {"member": "at +3% biaxial strain", "note": "A film that we count as having left this phase is 0.30 J/m² lower in r²SCAN+rVV10. ZrO2's free Pbcn crystal isn't quite a minimum in r²SCAN+rVV10. Any faces with which it leaves its phase are passed over, so its faces needn't be those that it has at other thicknesses.", "r²SCAN+rVV10": 7.9, "one-shot HSE06": 8.63, "HSE06": 8.63}, {"member": "with its lattice free", "note": "It has left its phase, as it was cut, and its middle fits the monoclinic (P2₁/c) crystal. ZrO2's free Pbcn crystal isn't quite a minimum in r²SCAN+rVV10. "}], "agreement": {"margin": 0.05, "all methods": {"on_each_member's_sign": {"agree": 3, "disagree": 0}, "on_each_pair's_order": {"agree": 2, "disagree": 0, "too_close_to_tell": 1}}, "one-shot HSE06 against r²SCAN+rVV10": {"on_each_member's_sign": {"agree": 3, "disagree": 0}, "on_each_pair's_order": {"agree": 2, "disagree": 0, "too_close_to_tell": 1}, "mean_difference": 0.75, "mean_absolute_difference_as_percent_of_the_mean_size": 9.5, "mean_absolute_difference_in_changes_between_members_as_percent_of_their_mean_size": 27.3}, "HSE06 against r²SCAN+rVV10": {"on_each_member's_sign": {"agree": 3, "disagree": 0}, "on_each_pair's_order": {"agree": 2, "disagree": 0, "too_close_to_tell": 1}, "mean_difference": 0.75, "mean_absolute_difference_as_percent_of_the_mean_size": 9.5, "mean_absolute_difference_in_changes_between_members_as_percent_of_their_mean_size": 27.3}}}, {"quantity": "the mean surface stress, in N/m", "methods_and_checks": ["Single points, in VASP unless another code is named, on r²SCAN+rVV10 structures that the learned potential PET-MAD searched, at 0 K with static nuclei. One-shot HSE06 is HSE06's energy and levels on r²SCAN+rVV10's orbitals, without self-consistency. It hasn't been checked against measurements. A search with twice the effort, from another seed, found a lower form, by over 0.02 J/m², in 0 of 40 bare films that keep their phase. The largest gain was 0.00 J/m², or 0% of their mean surface energy. The records give the forms so found, but a film with no such start may have missed as much."], "members": [{"member": "at -1.5% biaxial strain", "note": "It has left its phase, as it was cut. ZrO2's free Pbcn crystal isn't quite a minimum in r²SCAN+rVV10. "}, {"member": "at its crystal's own lattice", "note": "A film that we count as having left this phase is 0.59 J/m² lower in r²SCAN+rVV10. ZrO2's free Pbcn crystal isn't quite a minimum in r²SCAN+rVV10. Any faces with which it leaves its phase are passed over, so its faces needn't be those that it has at other thicknesses.", "r²SCAN+rVV10": 5.61}, {"member": "at +1.5% biaxial strain", "note": "A film that we count as having left this phase is 0.41 J/m² lower in r²SCAN+rVV10. ZrO2's free Pbcn crystal isn't quite a minimum in r²SCAN+rVV10. Any faces with which it leaves its phase are passed over, so its faces needn't be those that it has at other thicknesses.", "r²SCAN+rVV10": -2.08}, {"member": "at +3% biaxial strain", "note": "A film that we count as having left this phase is 0.30 J/m² lower in r²SCAN+rVV10. ZrO2's free Pbcn crystal isn't quite a minimum in r²SCAN+rVV10. Any faces with which it leaves its phase are passed over, so its faces needn't be those that it has at other thicknesses.", "r²SCAN+rVV10": -2.56}]}]}